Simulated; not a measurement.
{"formula": "Ti3V3Ir2", "space_group": "R32", "property": "Mössbauer parameters", "of": {"nucleus": "193Ir"}, "method": {"name": "r²SCAN", "program": "dft", "known_error": "These runs use the DFT code's usual PAW data, as the ground state did."}, "notes": ["The hyperfine field rests on the calculated magnetic order, leaves out its orbital and dipolar parts, which can be as large, and isn't given as a value. It has hardly been tested at this nucleus, and may be several times off.", "Spin–orbit coupling is left out, which can move the gradients at and beside Ir. In our tests it moved some heavy elements' by next to nothing, and Bi's in Bi₂Se₃ by over half.", "The gradients are those of the magnetic state, whose order, uneven filling of the orbitals or slight distortion can give a site a gradient or an asymmetry that the structure's symmetry forbids."], "caution": "The crystal's structure or ground state is in some doubt; see the notes after the results.", "values": {"sites": {"Ir": {"isomer_shift_mm_per_s": 2.19, "quadrupole_splitting_mm_per_s": -0.12, "Vzz_1e21_V_per_m2": -0.8, "asymmetry": 0, "Vzz_axis": "along c", "contact_hyperfine_field_T": null}}}, "structure": {"cell": {"a": 6.913, "c": 8.427}, "sites": [["Ti", "9d", 0.7511, 0, 0], ["V", "9e", 0.2498, 0, 0.5], ["Ir", "6c", 0, 0, 0.2533]], "relaxed_in": "r²SCAN", "starting_structure": "a calculated one from the Open Quantum Materials Database"}, "ground_state": {"method": "r²SCAN", "program": "dft", "energy_above_hull_meV_per_atom": 58, "magnetic_order": "antiferromagnetic"}, "notes_on_the_results": {"notes": ["The parameters are for atoms at rest. Velocities are for the γ ray of 73 keV. The splitting has the sign of eQVzz, for the ground level's tabulated quadrupole moment Q of +751 mb (Stone, IAEA, INDC(NDS)-0833, 2021).", "At Ir the calculation gives a contact hyperfine field of size 2.4 T.", "By Löwdin's projections in the DFT code, Ir's d orbitals hold 7.92 electrons, and dxy + dx²−y² − (dxz + dyz)/2 − dz² is 0.00, with z along the axis of Vzz. These counts move charge from anions to cations, so they compare only between sites with like neighbours, and to about 0.03 electron. A positive imbalance makes Vzz more positive, but uneven p orbitals, which aren't counted, often outweigh it.", "The isomer shift is against Ir metal, from the density at the nucleus by a straight line that is fitted to the measured shifts of 7 sites. So few sites make the known error itself unsure, and five of them are complex ions, which we calculated in salts of our own choice.", "The remaining notes are on the crystal's structure and ground state.", "Only some starts reach its moments, and DFT often gives such a metal moments that the real one lacks, so this one's may not be real."]}, "run_times": {"this_property": ["r²SCAN single point with electric field gradients (16 atoms, 9×9×9 k-mesh, spin-polarised): 2.2 min on 16 vCPUs (Intel Xeon).", "r²SCAN single point with electric field gradients on a coarser k-mesh as a check (16 atoms, 7×7×7 k-mesh, spin-polarised): 13 min on 4 vCPUs (Intel Xeon).", "r²SCAN single point (16 atoms, 7×7×7 k-mesh, spin-polarised): 40 s on 16 vCPUs (AMD EPYC).", "Together these used 98 vCPU-minutes."]}}